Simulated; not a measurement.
{"what": "Modifying a surface, as before an etch: H replaced by Cl, on Ge(100)-(2×1), with one H on each dimer atom", "coverage": "6 exchanges in the cell, which is 4.7 per nm², or 3/4 for each (1×1) cell of the unreconstructed face", "series": "The coverage changes, through 1, 2, 4, 6 and 8 in the cell.", "method": "Plane-wave PAW DFT in our DFT code, with a smooth cutoff centred on 570 eV, a Γ-centred 3×3 mesh, a dipole correction, and Gaussian smearing of 0.02 eV, extrapolated to zero. Slabs and gases were relaxed in r²SCAN+rVV10. RPBE, rev-vdW-DF2 and HSE06 are single points on the r²SCAN+rVV10 structures and lattice, and of those only rev-vdW-DF2 has dispersion. The cell keeps the untreated lattice, so a modified layer can be strained. Energies have no zero-point, thermal or spin–orbit terms, and none is a barrier. Each slab's energy had a search for lower electronic states, spin-polarised ones included (a lighter one in HSE06). Each gas is the lowest of a few shapes, in each functional's own lowest spin, which needn't be the measured ground state.", "starting_surface": "Ge₅₆H₂₄, over 128.0 Å². The slab was cut from the bulk crystal, with 7 atomic layers and an H-capped back. The lowest 2 layers and their H are held.", "search": "Basin hopping with short anneals, on the learned potentials PET-MAD-XS and PET-MAD-S (1.6), which have no spin, tried 7,556 structures, with the added atoms on the surface, in its bonds and beneath it. The lowest structures on like materials and with other added elements were also tried here, first on a learned potential. The surface's own atoms could move, but none was added or lost beyond the exchange, which fixes only the net composition. A structure didn't count if a molecule had come off (but for a hydride that hydrogen bonds hold), if two like added atoms had bonded, if one lay among the held atoms, or if it stood over 6 Å above the starting top. DFT calculated 16 of them and relaxed 4, with PET-MAD-S choosing the optimiser's steps. The lowest in this cell needn't be the real surface's form, nor one that it can reach.", "known_errors": "This kind's check against measurements passed for structures, and missed for energies and levels. In r²SCAN+rVV10, 25 bond lengths of adatoms on metals, Si and Ge were off by a mean 1.3% (0.03 Å), and the commonest site was right in all 30 layers, though for I on Ni(100) the lowest structure was a rebuilt one, and not the measured overlayer. It overbound H, O, Cl and I on metals by a mean 12% of the bond to the free atom (0.41 eV in 14 cases, against a mark of 8%), and by 28% in the four with a halogen. On those 14, rev-vdW-DF2 erred by 12% and RPBE by 5%. They take the lowest calculated coverage, which can be below the measured one. In r²SCAN+rVV10, eight changes of a work function, ionisation energy or electron affinity were off by a mean 38% (0.51 eV, against a mark of 25%), and 11 of 12 measured signs were right. The largest error was 87% (2.6 eV), for O on diamond, where the search found a rebuilt layer that the real surface needn't have. No binding energy was checked on a semiconductor. Against nine measured enthalpies of reactions among main-group gases, the bare electronic energies were off by a mean 2% (0.16 eV) in r²SCAN+rVV10, 8% in RPBE, 5% in rev-vdW-DF2 and 2% in HSE06. Against four of tungsten's fluorides, which also lack spin–orbit coupling, r²SCAN+rVV10 overbound by a mean 7% (0.9 eV). Removal energies haven't been checked against measurements, and aren't etch rates. They can jump by several eV between coverages, with how well the hole heals. Of about 1,600 whose remaining atoms another calculation also reached, a fifth were over 10% lower with the rest in its lowest known form. RPBE's removal energies can be far below the others'. In one test each on Si, TiN and HfO₂, relaxing the slabs in RPBE at its own volume raised them by 1, 5 and 19% (up to 0.65 eV), which closed under a fifth of that difference. A second search, twice as hard and from another seed, ended over 0.05 eV a cell above or below the first in 3 of 78 plain overlayers, and in 33 of 76 rebuilt layers. Those 33 differed by a median 3% of the mean reaction energy (0.04 eV), and four by over 10%. On the same structures and one k-point, VASP differed from our DFT code by a mean 0.7% in both 173 reaction energies (0.01 eV) and 100 removal energies (0.03 eV).", "lowest_structure_in_r²SCAN+rVV10": "The added atoms lie on the surface, and break none of its back bonds.", "reaction_energies_eV (negative is downhill)": [{"reaction": "H(surface) + HCl(g) → Cl(surface) + H₂(g)", "mean_from_the_starting_surface": {"r²SCAN+rVV10": -0.64, "RPBE": -0.47, "rev-vdW-DF2": -0.67, "HSE06": -0.45}, "methods_on_its_sign": "they agree", "mean_from_4_to_6_in_the_cell": {"r²SCAN+rVV10": -0.57, "RPBE": -0.37, "rev-vdW-DF2": -0.6, "HSE06": -0.36}}, {"reaction": "H(surface) + 1/2 Cl₂(g) → Cl(surface) + 1/2 H₂(g)", "mean_from_the_starting_surface": {"r²SCAN+rVV10": -1.6, "RPBE": -1.38, "rev-vdW-DF2": -1.53, "HSE06": -1.43}, "methods_on_its_sign": "they agree"}], "taking_off_an_atom": {"about": "The energy to take one atom of the surface into the gas, alone or with ligands from within 5 Å. PET-MAD-S ranked up to 12 unlike atoms that have enough within that reach, mostly with only their own and the nearest others, and DFT relaxed what the easiest of those left behind. That had no further search, so each value is an upper bound on its reaction's energy in this cell. A lone atom was taken from a modified site. Bonds and moves are net changes, since a like atom can drop into the hole. Only these products were tried.", "from_this_surface": [{"leaves_as": "GeCl(g)", "its_unpaired_electrons_in_r²SCAN+rVV10": 1, "energy_eV": {"r²SCAN+rVV10": 4.8, "RPBE": 3.35, "rev-vdW-DF2": 3.99, "HSE06": 4.55}, "methods_on_the_sign": "they agree", "bonds_cut": {"Ge–Ge": 3}, "its_ligands": "It had 1 of its 1 ligand already.", "atoms_tried": 5, "largest_move_of_the_rest_Å": 1.37}, {"leaves_as": "GeCl₂(g)", "its_unpaired_electrons_in_r²SCAN+rVV10": 0, "energy_eV": {"r²SCAN+rVV10": 3.81, "RPBE": 1.93, "rev-vdW-DF2": 2.76, "HSE06": 3.35}, "methods_on_the_sign": "they agree", "bonds_cut": {"Ge–Ge": 3, "Ge–Cl": 1}, "its_ligands": "It had 1 of its 2 ligands, and took 1 from other atoms.", "atoms_tried": 4, "largest_move_of_the_rest_Å": 0.42}, {"leaves_as": "GeCl₄(g)", "its_unpaired_electrons_in_r²SCAN+rVV10": 0, "energy_eV": {"r²SCAN+rVV10": 4.81, "RPBE": 2.94, "rev-vdW-DF2": 3.91, "HSE06": 4.21}, "methods_on_the_sign": "they agree", "bonds_cut": {"Ge–Ge": 3, "Ge–Cl": 3}, "its_ligands": "It had 1 of its 4 ligands, and took 3 from other atoms.", "atoms_tried": 1, "largest_move_of_the_rest_Å": 0.55}], "from_the_starting_surface": [{"leaves_as": "GeH(g)", "its_unpaired_electrons_in_r²SCAN+rVV10": 1, "energy_eV": {"r²SCAN+rVV10": 5.78, "RPBE": 4.53, "rev-vdW-DF2": 5.07, "HSE06": 5.62}, "methods_on_the_sign": "they agree", "bonds_cut": {"Ge–Ge": 3}, "its_ligands": "It had 1 of its 1 ligand already.", "atoms_tried": 3, "largest_move_of_the_rest_Å": 1.47, "with_the_rest_in_its_lowest_known_form": {"about": "Another calculation reached a lower structure of the remaining atoms, by taking GeI off the surface with H replaced by I (1 in the cell). Getting there from this one may take several hops, which weren't calculated.", "energy_eV": {"r²SCAN+rVV10": 5.58, "RPBE": 4.3, "rev-vdW-DF2": 4.84, "HSE06": 5.41}}}]}, "the_modified_layer": {"about": "All in r²SCAN+rVV10, as means over each group. For the surface's own atoms, two numbers are the values before and after the modification. Bonds are judged by distance. A back bond joins two of the starting surface's atoms, other than H and terminal groups, and counts as broken once it's 25% longer or another atom has gone into it. ICOHP (more negative for a stronger covalent bond, and not a bond energy) and the bond order ICOBI come from our DFT code's own, still provisional projection, and compare only between bonds of the same elements. Bader's charges are left out where their basins are in doubt. Löwdin's depend on the projection, and show only trends.", "added_atoms": [{"atoms": "6 Cl, bonded to 1 Ge", "height_over_those_Å": 2.02, "Bader_charge_e": -0.53, "Löwdin_charge_e": -0.21, "Cl–Ge": {"length_Å": 2.16, "ICOHP_eV": -6.45, "ICOBI": 0.9}}], "lowest_and_highest_added_atom_over_the_starting_top_Å": [0.53, 0.55], "mean_distance_to_the_nearest_like_added_atom_Å": {"Cl": 3.99}, "the_surface's_atoms": [{"atoms": "6 Ge, bonded to 1 Cl of the added atoms", "rise_Å": -0.03, "Bader_charge_e": [0.31, 0.5], "change_of_Löwdin_charge_e": 0.22, "back_bonds_an_atom": {"before": 3.0, "kept": 3.0}, "kept_back_bonds": {"to": "Ge", "length_Å": [2.463, 2.471], "ICOHP_eV": [-5.08, -5.01], "ICOBI": [0.9, 0.841]}}], "broken_back_bonds_in_the_cell": 0}, "levels_eV": {"about": "The edges are the highest filled and lowest empty levels on the mesh, from the vacuum over the top face. The whole slab's are often states of its untreated back, so the upper half's take only levels with a third or more of their weight above about the starting slab's middle, and can jump by 1 eV or more as a level crosses that share. They are a thin slab's, which may be surface states, and aren't the bulk's ionisation energy or electron affinity.", "edges": {"r²SCAN+rVV10": {"before": {"whole_slab": [-4.92, -3.54], "upper_half": [-4.92, -3.54]}, "after": {"whole_slab": [-6.19, -4.81], "upper_half": [-6.19, -4.81]}}, "HSE06": {"before": {"whole_slab": [-5.09, -3.35], "upper_half": [-5.09, -3.35]}, "after": {"whole_slab": [-6.43, -4.67], "upper_half": [-6.43, -4.67]}}}, "rise_of_the_vacuum_level_over_the_held_atoms'_potential": {"r²SCAN+rVV10": 1.34, "RPBE": 1.27, "rev-vdW-DF2": 1.26, "HSE06": 1.41}}, "other_structures": {"others_that_r²SCAN+rVV10_relaxed_to_within_0.01_to_0.2_eV_a_cell": 1, "some_with_other_sites_or_bonds (which needn't be the next lowest)": [{"r²SCAN+rVV10_energy_above_this_one_eV_a_cell": 0.33, "added_atoms": "6 Cl bonded to 1 Ge. Broken bonds of the surface's own: 2. New ones: 2."}]}, "structure": {"about": "Relaxed in r²SCAN+rVV10, in Cartesian Å, and without its 56 deepest atoms.", "cell": [[11.313, 0.0, 0.0], [0.0, 11.313, 0.0], [0.0, 0.0, 30.0]], "added": ["Cl 8.48 2.84 13.26", "Cl 2.82 8.49 13.26", "Cl 0.01 11.31 13.26", "Cl 5.66 5.65 13.26", "Cl 2.79 2.87 13.24", "Cl 8.45 8.53 13.24"], "others": ["H 11.17 5.81 12.75", "H 5.51 0.15 12.75", "Ge 10.80 6.17 11.31", "Ge 5.15 0.51 11.31", "Ge 3.37 2.28 11.24", "Ge 9.03 7.94 11.24", "Ge 0.53 10.79 11.23", "Ge 6.18 5.13 11.23", "Ge 7.97 3.35 11.22", "Ge 2.31 9.01 11.22", "Ge 9.85 4.33 10.01", "Ge 4.19 9.99 10.01", "Ge 6.98 1.47 10.01", "Ge 1.32 7.12 10.01", "Ge 7.14 7.01 9.99", "Ge 1.49 1.35 9.99", "Ge 4.31 4.17 9.99", "Ge 9.96 9.83 9.99"]}, "run_times": ["r²SCAN+rVV10 relaxation of the starting surface in our DFT code, with other functionals' single points (80 atoms): 1,788 s on 16 vCPUs (Intel Xeon).", "r²SCAN+rVV10 relaxations of a gas in our DFT code, with other functionals' single points, 7 runs (2 to 5 atoms): 29 to 582 s each on 8 vCPUs (AMD EPYC).", "relaxations with the treatment undone, on the learned potential PET-MAD-S (1.6): 68 s on 16 vCPUs (Intel Xeon).", "r²SCAN+rVV10 relaxations of the surfaces that products leave behind, in our DFT code, with other functionals' single points, 2 runs (78 atoms): 8,204 to 10,352 s each on 16 vCPUs (AMD EPYC, Intel Xeon).", "HSE06 single points in our DFT code, from r²SCAN+rVV10's states, 2 runs (80 atoms): 100 to 180 s each on one H100.", "a look for atoms to remove, on the learned potential PET-MAD-S (1.6), 2 runs: 34 to 40 s each on 16 vCPUs (Intel Xeon).", "basin hopping on the learned potentials PET-MAD-XS and PET-MAD-S (1.6), 2 runs (80 atoms): 915 to 1,056 s each on 16 vCPUs (AMD EPYC).", "r²SCAN+rVV10 relaxations of a coverage's candidates in our DFT code, with other functionals' single points (80 atoms): 1,818 s on 16 vCPUs (AMD EPYC).", "relaxations with a learned potential, and not DFT, 3 runs (80 atoms): 1 s each on one shared H100."]}